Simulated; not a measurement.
{"formula": "Cs2Cd2Te2Se", "space_group": "C2/m", "property": "electric field gradients and quadrupole couplings", "method": {"name": "r²SCAN+rVV10", "program": "dft", "known_error": "In our tests on 74 crystals, 83 quadrupole couplings of various elements lay typically 10% from the measured ones, and within 25% four times in five, though small ones can be far off."}, "notes": ["The gradients are for atoms at rest. Vzz is the tensor's principal value of largest size. A coupling is the size of eQVzz/h, for the isotope's tabulated quadrupole moment Q (Stone, IAEA, INDC(NDS)-0833, 2021).", "Spin–orbit coupling is left out, which can move the gradients at and beside Te. In our tests it moved some heavy elements' by next to nothing, and Bi's in Bi₂Se₃ by over half.", "The remaining notes are on the crystal's structure and ground state.", "The gap in r²SCAN+rVV10 is typically 20 to 30% too narrow, by our tests.", "With spin–orbit coupling a gap in r²SCAN+rVV10 is usually too narrow, so it needn't be nearer the real one than the gap without."], "caution": "Some of these results are doubtful; see the notes after them.", "values": {"sites": {"Cs": {"Vzz_1e21_V_per_m2": 6.87, "asymmetry": 0.39, "Vzz_axis": "at 88° to its shortest bond (to Se)", "isotope": "133Cs", "quadrupole_coupling_size_MHz": 0.57, "highest_NQR_line_MHz": 0.12}, "Cd": {"Vzz_1e21_V_per_m2": 3.25, "asymmetry": 0.87}, "Te": {"Vzz_1e21_V_per_m2": -14.5, "asymmetry": 0.72}, "Se": {"Vzz_1e21_V_per_m2": 30.1, "asymmetry": 0.12}}}, "structure": {"cell": {"a": 14.918, "b": 4.662, "c": 9.067, "beta": 121.89}, "sites": [["Cs", "4i", 0.4413, 0, 0.6735], ["Cd", "4i", 0.1927, 0, 0.0727], ["Te", "4i", 0.1877, 0, 0.7435], ["Se", "2a", 0, 0, 0]], "relaxed_in": "r²SCAN+rVV10", "starting_structure": "a calculated one from the Alexandria database"}, "ground_state": {"method": "r²SCAN+rVV10", "program": "dft", "energy_above_hull_meV_per_atom": 25, "magnetic_order": "none"}, "notes_on_the_results": {"notes": ["Where the asymmetry is near 1, Vzz's sign and axis say little."]}, "run_times": {"this_property": ["r²SCAN+rVV10 single point with electric field gradients (7 atoms, 144 k-points): 41 s on 4 vCPUs (Intel Xeon)."]}}